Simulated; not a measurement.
{"formula": "CsHgRuBr6", "space_group": "C2", "property": "magnetic ordering temperature, exchange couplings and magnons", "method": {"name": "r²SCAN+rVV10 fit to collinear orders' energies, with a classical Monte Carlo", "program": "The DFT code and UppASD 6.0.2", "known_error": "On insulators in our tests, it came within a quarter of the measured ordering temperature for 8 of 17, and was mostly too high."}, "notes": ["These values belong to the calculated collinear order, which may well not be the real one, and another order would have others.", "The couplings are from the energies of collinear orders, with the relaxed crystal held. 10 runs were made, in cells of up to 36 atoms. The k-meshes have 16 to 32 points.", "The Curie–Weiss temperature is much rougher than an ordering temperature, and can have the wrong sign where couplings compete.", "A coupling's neighbours are the number of such pairs that an atom of its first site has, on average.", "With the same couplings, quantum spins S would have mean-field and Curie–Weiss temperatures (S + 1)/S times as large as these classical ones.", "The values leave out spin–orbit coupling.", "The remaining notes are on the crystal's structure and ground state.", "Without a U, the gap in r²SCAN+rVV10 of a compound with moments on an open d shell can be several times too narrow.", "The magnetic orders were compared without spin–orbit coupling, which is strong on Ru, and can change which is lowest.", "r²SCAN+rVV10 can choose the wrong magnetic order, or give one to a crystal that really has none."], "caution": "Some of these results are doubtful; see the notes after them.", "values": {"curie_temperature_K": 13, "mean_field_temperature_K": 30, "curie_weiss_temperature_K": 30, "model_keeps_the_order": true, "magnon_bandwidth_meV": 31, "mean_spins_with_what_they_induce_μB": {"Ru": 1.0}, "chief_couplings": [{"pair": "Ru–Ru", "distance_Å": 6.86, "neighbours": 4, "J_meV": 1.96}]}, "structure": {"cell": {"a": 7.057, "b": 11.777, "c": 7.948, "beta": 91.47}, "sites": [["Cs", "2a", 0, 0, 0], ["Hg", "2b", 0, 0.321, 0.5], ["Ru", "2b", 0, 0.6669, 0.5], ["Br", "4c", 0.1439, 0.5119, 0.6814], ["Br", "4c", 0.1601, 0.8089, 0.6833], ["Br", "4c", 0.2179, 0.1699, 0.6888]], "relaxed_in": "r²SCAN+rVV10", "starting_structure": "a calculated one from the Alexandria database"}, "ground_state": {"method": "r²SCAN+rVV10", "program": "dft", "energy_above_hull_meV_per_atom": 72, "magnetic_order": "ferromagnetic", "kind_of_order_is_decided_in_this_method": false}, "notes_on_the_results": {"notes": ["They are fitted to E = −Σ J e·e over pairs of unit vectors, so a positive J favours parallel spins. There are 3 couplings, out to 7.9 Å, which take in those of longer bonds. Of the couplings, 2 are too small to tell from none, and taken as none. The fit misses the energies by 0.03 meV per spin, where those energies span 7.8 meV per spin.", "All of one atom's couplings add up to: Ru +7.83 meV.", "In the model this order is stable against every small turn, so no spiral, canting or other order lies lower.", "In one direction its order has next to no stiffness, since its layers or chains are hardly coupled or since couplings cancel, and a lone layer or chain of such spins never quite orders. So the Monte Carlo's figure is only an estimate: the temperature at which the order spreads across the finite sample that was simulated, or across one of its layers. Whether and where the real crystal orders would depend on its anisotropy and on quantum fluctuations, which are left out.", "The magnons are from linear spin-wave theory without anisotropy, and some spins twist almost freely, at least in one direction, so no stiffness is given for the long waves.", "The remaining notes are on the crystal's structure and ground state.", "The crystal's relaxation began in space group P312 with 9 atoms in the primitive cell, and didn't keep that symmetry.", "The magnetic order is undecided, since an order that lay near or below parallel spins in rougher runs has no final run on this structure."]}, "run_times": {"this_property": ["r²SCAN+rVV10 single point, 10 runs (spin-polarised): from 24 s (18 atoms, 32 k-points) to 87 s (36 atoms, 18 k-points) on 16 vCPUs (Intel Xeon), summing to 8.1 min.", "UppASD, classical Heisenberg Monte Carlo temperature scan with the model's ground state and spin waves (2 spins and 4 couplings per cell, supercells of some thousands of spins): 30 s on 16 vCPUs (AMD EPYC).", "Together these used 2.3 vCPU-hours."]}}